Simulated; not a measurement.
{"formula": "GdYFe2O6", "space_group": "Pmc2_1", "property": "band gap", "method": {"name": "HSE06, without phonons or spin–orbit coupling", "program": "dft", "known_error": "In our tests on 44 magnetic insulators of 3d metals, HSE06 missed the measured gap, mostly an edge of absorption, by 0.7 eV on average, and was usually too wide."}, "notes": ["Excitations within a partly filled d shell can absorb light far below this gap.", "HSE06 with spin–orbit coupling isn't set up here for magnets.", "Coordinates of k are in the reciprocal axes of the conventional cell.", "The remaining notes are on the crystal's structure and ground state.", "r²SCAN+U can choose the wrong magnetic order, or give one to a crystal that really has none."], "caution": "The crystal's structure or ground state is in some doubt; see the notes after the results.", "values": {"band_gap_eV": 3.65, "gap_type": "direct", "valence_top_at": "zone-boundary point k = (0.5, 0.5, 0)", "conduction_bottom_at": "zone-boundary point k = (0.5, 0.5, 0)", "least_direct_gap_eV": 3.65, "band_gap_with_spin_orbit_eV": null, "sizes_of_the_largest_moments_within_atomic_spheres_μB": {"Gd": 6.87, "Fe": 3.98}}, "structure": {"cell": {"a": 7.656, "b": 5.315, "c": 5.612}, "sites": [["Gd", "2a", 0, 0.2324, 0], ["Y", "2b", 0.5, 0.2679, 0.1332], ["Fe", "4c", 0.252, 0.2493, 0.5657], ["O", "2a", 0, 0.3539, 0.5997], ["O", "2b", 0.5, 0.1375, 0.5241], ["O", "4c", 0.197, 0.056, 0.2619], ["O", "4c", 0.3087, 0.4449, 0.8682]], "relaxed_in": "r²SCAN+U (U = 2.5 eV on Fe)", "starting_structure": "a calculated one from the Materials Project"}, "ground_state": {"method": "r²SCAN+U", "program": "dft", "energy_above_hull_meV_per_atom": 1, "band_gap_eV": 2.69, "magnetic_order": "antiferromagnetic", "kind_of_order_is_decided_in_this_method": false}, "notes_on_the_results": {"notes": ["The remaining notes are on the crystal's structure and ground state.", "The magnetic order is undecided, since the lowest states are too close to rank with confidence."]}, "run_times": {"this_property": ["HSE06 single point (20 atoms, 32 k-points, spin-polarised): 80 s on 16 vCPUs (Intel Xeon)."]}}